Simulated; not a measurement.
{"formula": "CdCoP4O12", "space_group": "C2/c", "property": "relaxed structure and formation energy", "method": {"name": "r²SCAN+U (U = 2.3 eV on Co)", "program": "dft", "known_error": "On oxides and halides with a U in our tests, it missed measured formation enthalpies by 0.03 eV per atom and volumes by 1% on average. Its competing phases and elements may have used any of our builds. Put on one zero, their energies agreed within 0.13 meV per atom in nine of ten, but about one magnetic run in fifty ended in another state."}, "notes": ["A learned potential took the relaxation's first steps, and DFT finished it. No distortion of lower symmetry was looked for, except any that an order of spins or orbitals brings, so the crystal may be unstable against one.", "The hull is built from a list of measured and predicted phases of these elements, in the same method. Most of those were relaxed by a learned potential and then loosely by DFT, which in a few left the potential's cell as it was.", "The energies of the metals with a U, and of O₂, F₂ and Cl₂, each have a shift that is fitted to measured formation enthalpies.", "A label such as P1 counts that element's sites, in the structure's order.", "The formation energy is relative to hcp Cd, Co's fitted energy, black P (measured enthalpies usually start from red P or else from white P, which lies higher) and O₂'s fitted energy.", "Our list of phases has no other structure of this formula, so none was compared.", "The relaxed crystal is itself among the listed phases, one from the Materials Project.", "In our tests on oxides, the gap in r²SCAN with a U missed measured ones by 0.5 eV on average, and was about as often too wide as too narrow.", "r²SCAN+U can choose the wrong magnetic order, or give one to a crystal that really has none."], "caution": "Some of these results are doubtful; see the notes after them.", "values": {"formation_energy_eV_per_atom": -2.255, "energy_above_hull_meV_per_atom": 0, "band_gap_eV": 3.83, "gap_is_direct": true, "least_direct_gap_eV": 3.83, "density_g_per_cm3": 3.57, "volume_Å3_per_atom": 12.6, "magnetic_order": "antiferromagnetic", "kind_of_order_is_decided_in_this_method": true, "net_moment_μB_per_formula_unit": 0.0, "dimensions_of_bonding": 3, "is_polar": false, "nearest_neighbours_Å": {"P–O": 1.47, "Co–O": 2.05, "Cd–O": 2.2}, "neighbours": {"Cd": "6 O (2 at 2.20, 2 at 2.30 and 2 at 2.36 Å) [CdO₆ octahedron, angles 77 to 101°]", "Co": "6 O (2 at 2.05, 2 at 2.11 and 2 at 2.12 Å) [CoO₆ octahedron, angles 87 to 93°]", "P1 and P2": "4 O at 1.47 to 1.60 Å", "O1": "1 P at 1.47 Å and 1 Cd at 2.20 Å (P–O–Cd 147°)", "O2 and O5": "1 P at 1.51 Å, 1 Co at 2.11 to 2.12 Å and 1 Cd at 2.30 to 2.36 Å", "O3 and O4": "2 P at 1.59 to 1.60 Å (131 to 140° apart)", "O6": "1 P at 1.47 Å and 1 Co at 2.05 Å (P–O–Co 162°)"}, "shortest_distances_of_other_pairs_Å": {"Cd–Co": 3.34}, "lowest_mixture_of_other_formulas": [{"formula": "CdP2O6", "space_group": "Pbca", "share_of_atoms": 0.5, "formation_energy_eV_per_atom": -2.275, "structure_is_from": "the Materials Project"}, {"formula": "CoP2O6", "space_group": "C2/c", "share_of_atoms": 0.5, "formation_energy_eV_per_atom": -2.231, "structure_is_from": "the Materials Project"}], "energy_above_that_mixture_meV_per_atom": -3}, "structure": {"cell": {"a": 12.098, "b": 8.601, "c": 9.905, "beta": 118.34}, "sites": [["Cd", "4e", 0, 0.5485, 0.25], ["Co", "4c", 0.25, 0.25, 0], ["P", "8f", 0.0067, 0.225, 0.473], ["P", "8f", 0.1915, -0.0003, 0.6978], ["O", "8f", 0.0477, 0.3649, 0.4236], ["O", "8f", 0.0539, 0.2437, 0.9252], ["O", "8f", 0.0848, 0.124, 0.1742], ["O", "8f", 0.1251, 0.1122, 0.5531], ["O", "8f", 0.2094, 0.5855, 0.3243], ["O", "8f", 0.2301, 0.0821, 0.8433]], "relaxed_in": "r²SCAN+U (U = 2.3 eV on Co)", "before_relaxation": {"source": "a calculated one from the Materials Project", "space_group": "C2/c", "cell": {"a": 12.217, "b": 8.677, "c": 10.123, "beta": 118.33}, "sites": [["Cd", "4e", 0, 0.5485, 0.25], ["Co", "4c", 0.25, 0.25, 0], ["P", "8f", 0.0076, 0.2268, 0.475], ["P", "8f", 0.1907, 0.0027, 0.6966], ["O", "8f", 0.0445, 0.3646, 0.4196], ["O", "8f", 0.0546, 0.2483, 0.9263], ["O", "8f", 0.0796, 0.1168, 0.1644], ["O", "8f", 0.1311, 0.124, 0.5604], ["O", "8f", 0.2118, 0.5848, 0.3272], ["O", "8f", 0.2285, 0.0786, 0.8431]]}}, "notes_on_the_results": {"notes": ["Through its 6 O, Cd shares edges with 2 Co, and corners with 6 P. Through its 6 O, Co shares edges with 2 Cd, and corners with 6 P. Through its 4 O, P1 shares corners with 2 Cd, 1 Co and 2 P (P–O–P 131 to 140°). Through its 4 O, P2 shares corners with 1 Cd, 2 Co and 2 P (P–O–P 131 to 140°).", "Occupations of the d shells' natural orbitals, out of 1 for each spin, with U = 2.3 eV on Co: Co, majority 1.00 × 3, 0.99 × 2 and minority 1.00, 0.99, 0.10, 0.09, 0.03.", "The electrons with a U may settle in several states, and this is the lowest that a search found in this cell.", "The band gap is direct, at the zone-boundary point k = (0.5, 0.5, −0.5). The conduction bands are as low at the zone-boundary point k = (0.5, 0.5, 0), to within 0.01 eV. Here k is in the reciprocal axes of the conventional cell."]}, "run_times": {"relaxation_and_ground_state": ["The learned potential PET-OMat, first guess at the structure, which DFT may not use (36 atoms): 14 s on 4 vCPUs (Intel Xeon).", "r²SCAN+U single point, 15 runs (spin-polarised): from 8 s (36 atoms, 18 k-points, light settings) to 2.1 min (36 atoms, 100 k-points) on 16 vCPUs (Intel Xeon), summing to 8.2 min.", "r²SCAN+U single point (36 atoms, 16 k-points, light settings): 20 s on 4 vCPUs (Intel Xeon).", "r²SCAN+U search for the lowest filling of the orbitals (36 atoms, 9 k-points, spin-polarised, light settings): 8.4 min on 4 vCPUs (Intel Xeon).", "r²SCAN+U search for the lowest filling of the orbitals (36 atoms, 9 k-points, spin-polarised, light settings): 23 s on 16 vCPUs (Intel Xeon).", "r²SCAN+U relaxation (36 atoms, 18 k-points, spin-polarised, 7 steps): 46 s on 16 vCPUs (Intel Xeon).", "r²SCAN+U single point with band energies, 2 runs (36 atoms, 100 k-points, spin-polarised): 91 s (bands at 62 k-points) and 2.8 min (bands at 134 k-points) on 16 vCPUs (Intel Xeon).", "Together these used 4.3 vCPU-hours."]}}